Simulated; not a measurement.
{"material": "amorphous Si₀.₆Ta₀.₄O₁.₈₉N₀.₂₁ on GaN", "family": "amorphous insulators on GaN and silicon carbide", "design": {"channel": "GaN", "host": "Si", "guest": "Ta", "share": 0.4, "nitrogen": 0.1}, "what": "one periodic stack of amorphous Si₀.₆Ta₀.₄O₁.₈₉N₀.₂₁ and GaN(0001), with two interfaces", "formula": "Ga120Ta15H18N129O77Si22", "method": "Quenched from the melt with the learned potential PET-MAD, and partly relaxed in r²SCAN with the channel's inner planes held. The barriers use this stack's line-up, HSE06 edges for the channel, and dielectric-dependent PBE0 edges for the vibrating glass. The channel is two mirrored halves, whose backs are capped with hydrogen and face each other across a gap.", "check_against_measurements": {"summary": "Barriers for holes were compared with 18 photoemission values from three groups, mostly of simple oxides on GaN. A change of insulator within one group's values was 0.63 eV off, against 1.03 eV for predicting no change, but among the metal oxides alone it was hardly better than predicting no change. Barriers for electrons failed the same check (1.6 eV off, no better than no change), and oxynitrides, the interface's own dipole and the other properties are unchecked.", "properties": {"barrier for holes": {"bar": "missed, with an error in a change of 0.63 eV, where 0.5 was allowed and predicting no change gives 1.03", "least_change_taken_as_resolved": "0.65 eV"}}, "failed": {"barrier for electrons": "an error in a change of 1.63 eV, against a bar of 0.50 and 1.60 for predicting no change"}}, "known_limit": "Against 12 measured cases on GaN and SiC, ten of this method's conduction edges were within about 0.8 eV, as often high as low. MgO's was about 3 eV too low, and that of an oxide of Al and Ti 1.5 eV too high. So a change in the barrier for electrons between insulators was no better than predicting none.", "caveats": ["By our own rule, a cell is partly crystallised if its cations' strongest Bragg peak is over half a perfect crystal's. Glassy ones have 0.15 to 0.4 of it, and some lie between.", "The hybrid's gaps of these glasses can miss those of real films by about 2 eV either way. Silica's is 9.9 eV against a measured 8.9 (Afanas'ev and Stesmans, 2000), and MgO's barriers on GaN are 2.3 eV for holes and 0.1 for electrons, against a measured 1.2 and 2.8 (Supardan and colleagues, 2019)."], "against_photoemission": "This very pair wasn't compared. In the check's SiO₂ on GaN, the barrier for holes is within 0.1 eV of the median of 2 series of measurements (whose values span 1.2 eV). Nitrogen moves the valence edge, and this design may miss by another amount.", "quench_ps": 13.8, "partly_crystallised": false, "strongest_bragg_peak_of_the_cations": 0.213, "barriers_ev": {"electrons": 2.17, "holes": 0.973}, "r2scan_gap_at_one_k_point_ev": 1.26, "largest_force_left_ev_angstrom": 0.275, "structure_from_learned_potential": {"lattice_angstrom": [[9.567, 5.524, 0.0], [-9.567, 5.524, 0.0], [0.0, 0.0, 46.773]], "sites_fractional": [["Ga", 0.9939, 0.5132, 0.5993], ["Ga", 0.1681, 0.8369, 0.5989], ["Ga", 0.9846, 0.9907, 0.6035], ["Ga", 0.1614, 0.336, 0.6019], ["Ga", 0.3479, 0.6762, 0.6016], ["Ga", 0.3259, 0.1657, 0.5981], ["Ga", 0.5006, 0.5032, 0.6035], ["Ga", 0.6423, 0.8234, 0.6015], ["Ga", 0.4922, 0.9988, 0.5962], ["Ga", 0.6572, 0.3312, 0.5975], ["Ga", 0.8407, 0.6638, 0.5995], ["Ga", 0.8283, 0.1659, 0.5934], ["N", 0.1709, 0.6672, 0.587], ["N", 0.329, 0.0019, 0.5837], ["N", 0.1524, 0.1632, 0.5885], ["N", 0.3322, 0.4989, 0.5882], ["N", 0.4958, 0.8408, 0.5816], ["N", 0.4928, 0.3355, 0.5863], ["N", 0.6704, 0.6676, 0.5887], ["N", 0.821, 0.9942, 0.5876], ["N", 0.6617, 0.166, 0.5854], ["N", 0.8229, 0.4933, 0.5837], ["N", 0.9987, 0.8354, 0.5864], ["N", 0.9941, 0.3396, 0.5878], ["Ga", 0.1691, 0.6676, 0.5449], ["Ga", 0.3325, 0.9997, 0.5431], ["Ga", 0.1638, 0.1657, 0.5455], ["Ga", 0.3341, 0.5005, 0.5457], ["Ga", 0.4996, 0.8337, 0.5422], ["Ga", 0.4986, 0.3345, 0.5445], ["Ga", 0.6669, 0.6662, 0.5456], ["Ga", 0.8316, 0.9967, 0.5446], ["Ga", 0.6647, 0.1662, 0.543], ["Ga", 0.8323, 0.4996, 0.543], ["Ga", 0.0, 0.834, 0.5446], ["Ga", 0.0013, 0.3361, 0.5442], ["N", 0.0, 0.5, 0.5307], ["N", 0.1667, 0.8333, 0.5307], ["N", 0.0, 0.0, 0.5307], ["N", 0.1667, 0.3333, 0.5307], ["N", 0.3333, 0.6667, 0.5307], ["N", 0.3333, 0.1667, 0.5307], ["N", 0.5, 0.5, 0.5307], ["N", 0.6667, 0.8333, 0.5307], ["N", 0.5, 0.0, 0.5307], ["N", 0.6667, 0.3333, 0.5307], ["N", 0.8333, 0.6667, 0.5307], ["N", 0.8333, 0.1667, 0.5307], ["Ga", 0.0, 0.5, 0.4888], ["Ga", 0.1667, 0.8333, 0.4888], ["Ga", 0.0, 0.0, 0.4888], ["Ga", 0.1667, 0.3333, 0.4888], ["Ga", 0.3333, 0.6667, 0.4888], ["Ga", 0.3333, 0.1667, 0.4888], ["Ga", 0.5, 0.5, 0.4888], ["Ga", 0.6667, 0.8333, 0.4888], ["Ga", 0.5, 0.0, 0.4888], ["Ga", 0.6667, 0.3333, 0.4888], ["Ga", 0.8333, 0.6667, 0.4888], ["Ga", 0.8333, 0.1667, 0.4888], ["N", 0.1667, 0.6667, 0.4751], ["N", 0.3333, 1.0, 0.4751], ["N", 0.1667, 0.1667, 0.4751], ["N", 0.3333, 0.5, 0.4751], ["N", 0.5, 0.8333, 0.4751], ["N", 0.5, 0.3333, 0.4751], ["N", 0.6667, 0.6667, 0.4751], ["N", 0.8333, 1.0, 0.4751], ["N", 0.6667, 0.1667, 0.4751], ["N", 0.8333, 0.5, 0.4751], ["N", 0.0, 0.8333, 0.4751], ["N", 1.0, 0.3333, 0.4751], ["Ga", 0.1667, 0.6667, 0.4333], ["Ga", 0.3333, 1.0, 0.4333], ["Ga", 0.1667, 0.1667, 0.4333], ["Ga", 0.3333, 0.5, 0.4333], ["Ga", 0.5, 0.8333, 0.4333], ["Ga", 0.5, 0.3333, 0.4333], ["Ga", 0.6667, 0.6667, 0.4333], ["Ga", 0.8333, 1.0, 0.4333], ["Ga", 0.6667, 0.1667, 0.4333], ["Ga", 0.8333, 0.5, 0.4333], ["Ga", 0.0, 0.8333, 0.4333], ["Ga", 1.0, 0.3333, 0.4333], ["N", 0.0, 0.5, 0.4196], ["N", 0.1667, 0.8333, 0.4196], ["N", 0.0, 0.0, 0.4196], ["N", 0.1667, 0.3333, 0.4196], ["N", 0.3333, 0.6667, 0.4196], ["N", 0.3333, 0.1667, 0.4196], ["N", 0.5, 0.5, 0.4196], ["N", 0.6667, 0.8333, 0.4196], ["N", 0.5, 0.0, 0.4196], ["N", 0.6667, 0.3333, 0.4196], ["N", 0.8333, 0.6667, 0.4196], ["N", 0.8333, 0.1667, 0.4196], ["Ga", 0.0, 0.5, 0.3778], ["Ga", 0.1667, 0.8333, 0.3778], ["Ga", 0.0, 0.0, 0.3778], ["Ga", 0.1667, 0.3333, 0.3778], ["Ga", 0.3333, 0.6667, 0.3778], ["Ga", 0.3333, 0.1667, 0.3778], ["Ga", 0.5, 0.5, 0.3778], ["Ga", 0.6667, 0.8333, 0.3778], ["Ga", 0.5, 0.0, 0.3778], ["Ga", 0.6667, 0.3333, 0.3778], ["Ga", 0.8333, 0.6667, 0.3778], ["Ga", 0.8333, 0.1667, 0.3778], ["N", 0.1667, 0.6667, 0.3641], ["N", 0.3333, 1.0, 0.3641], ["N", 0.1667, 0.1667, 0.3641], ["N", 0.3333, 0.5, 0.3641], ["N", 0.5, 0.8333, 0.3641], ["N", 0.5, 0.3333, 0.3641], ["N", 0.6667, 0.6667, 0.3641], ["N", 0.8333, 1.0, 0.3641], ["N", 0.6667, 0.1667, 0.3641], ["N", 0.8333, 0.5, 0.3641], ["N", 0.0, 0.8333, 0.3641], ["N", 1.0, 0.3333, 0.3641], ["H", 0.3333, 1.0, 0.3423], ["H", 0.1667, 0.1667, 0.3423], ["H", 0.3333, 0.5, 0.3423], ["H", 0.5, 0.8333, 0.3423], ["H", 0.6667, 0.6667, 0.3423], ["H", 0.6667, 0.1667, 0.3423], ["H", 0.8333, 0.5, 0.3423], ["H", 0.0, 0.8333, 0.3423], ["H", 1.0, 0.3333, 0.3423], ["Ga", 0.001, 0.5068, 0.0022], ["Ga", 0.1746, 0.8392, 0.9992], ["Ga", 0.9856, 0.9938, 0.9989], ["Ga", 0.1534, 0.3134, 0.0009], ["Ga", 0.3358, 0.6625, 0.9976], ["Ga", 0.3386, 0.1705, 0.9986], ["Ga", 0.4973, 0.4956, 0.0004], ["Ga", 0.687, 0.8342, 0.0006], ["Ga", 0.5059, 0.9995, 0.0063], ["Ga", 0.6703, 0.343, 0.0012], ["Ga", 0.8365, 0.6845, 0.9951], ["Ga", 0.8376, 0.1721, 0.005], ["N", 0.1766, 0.6735, 0.0128], ["N", 0.3417, 0.0053, 0.0134], ["N", 0.1679, 0.1575, 0.0139], ["N", 0.3234, 0.49, 0.0119], ["N", 0.5085, 0.8313, 0.0115], ["N", 0.499, 0.3312, 0.0145], ["N", 0.6601, 0.6577, 0.0143], ["N", 0.8328, 0.0098, 0.0168], ["N", 0.6696, 0.1702, 0.0139], ["N", 0.8344, 0.5053, 0.0146], ["N", 0.0112, 0.8369, 0.0132], ["N", 0.0025, 0.3373, 0.0144], ["Ga", 0.1686, 0.6686, 0.0549], ["Ga", 0.3322, 0.0009, 0.0558], ["Ga", 0.1667, 0.1647, 0.0553], ["Ga", 0.3323, 0.4985, 0.0546], ["Ga", 0.5014, 0.8309, 0.0553], ["Ga", 0.4995, 0.333, 0.0556], ["Ga", 0.667, 0.6645, 0.0552], ["Ga", 0.8338, 0.0003, 0.0571], ["Ga", 0.668, 0.1688, 0.0567], ["Ga", 0.8331, 0.5019, 0.0552], ["Ga", 0.0003, 0.8326, 0.0545], ["Ga", 0.0014, 0.3348, 0.0564], ["N", 0.0, 0.5, 0.0692], ["N", 0.1667, 0.8333, 0.0692], ["N", 0.0, 0.0, 0.0692], ["N", 0.1667, 0.3333, 0.0692], ["N", 0.3333, 0.6667, 0.0692], ["N", 0.3333, 0.1667, 0.0692], ["N", 0.5, 0.5, 0.0692], ["N", 0.6667, 0.8333, 0.0692], ["N", 0.5, 0.0, 0.0692], ["N", 0.6667, 0.3333, 0.0692], ["N", 0.8333, 0.6667, 0.0692], ["N", 0.8333, 0.1667, 0.0692], ["Ga", 0.0, 0.5, 0.1111], ["Ga", 0.1667, 0.8333, 0.1111], ["Ga", 0.0, 0.0, 0.1111], ["Ga", 0.1667, 0.3333, 0.1111], ["Ga", 0.3333, 0.6667, 0.1111], ["Ga", 0.3333, 0.1667, 0.1111], ["Ga", 0.5, 0.5, 0.1111], ["Ga", 0.6667, 0.8333, 0.1111], ["Ga", 0.5, 0.0, 0.1111], ["Ga", 0.6667, 0.3333, 0.1111], ["Ga", 0.8333, 0.6667, 0.1111], ["Ga", 0.8333, 0.1667, 0.1111], ["N", 0.1667, 0.6667, 0.1247], ["N", 0.3333, 1.0, 0.1247], ["N", 0.1667, 0.1667, 0.1247], ["N", 0.3333, 0.5, 0.1247], ["N", 0.5, 0.8333, 0.1247], ["N", 0.5, 0.3333, 0.1247], ["N", 0.6667, 0.6667, 0.1247], ["N", 0.8333, 1.0, 0.1247], ["N", 0.6667, 0.1667, 0.1247], ["N", 0.8333, 0.5, 0.1247], ["N", 0.0, 0.8333, 0.1247], ["N", 1.0, 0.3333, 0.1247], ["Ga", 0.1667, 0.6667, 0.1666], ["Ga", 0.3333, 1.0, 0.1666], ["Ga", 0.1667, 0.1667, 0.1666], ["Ga", 0.3333, 0.5, 0.1666], ["Ga", 0.5, 0.8333, 0.1666], ["Ga", 0.5, 0.3333, 0.1666], ["Ga", 0.6667, 0.6667, 0.1666], ["Ga", 0.8333, 1.0, 0.1666], ["Ga", 0.6667, 0.1667, 0.1666], ["Ga", 0.8333, 0.5, 0.1666], ["Ga", 0.0, 0.8333, 0.1666], ["Ga", 1.0, 0.3333, 0.1666], ["N", 0.0, 0.5, 0.1803], ["N", 0.1667, 0.8333, 0.1803], ["N", 0.0, 0.0, 0.1803], ["N", 0.1667, 0.3333, 0.1803], ["N", 0.3333, 0.6667, 0.1803], ["N", 0.3333, 0.1667, 0.1803], ["N", 0.5, 0.5, 0.1803], ["N", 0.6667, 0.8333, 0.1803], ["N", 0.5, 0.0, 0.1803], ["N", 0.6667, 0.3333, 0.1803], ["N", 0.8333, 0.6667, 0.1803], ["N", 0.8333, 0.1667, 0.1803], ["Ga", 0.0, 0.5, 0.2221], ["Ga", 0.1667, 0.8333, 0.2221], ["Ga", 0.0, 0.0, 0.2221], ["Ga", 0.1667, 0.3333, 0.2221], ["Ga", 0.3333, 0.6667, 0.2221], ["Ga", 0.3333, 0.1667, 0.2221], ["Ga", 0.5, 0.5, 0.2221], ["Ga", 0.6667, 0.8333, 0.2221], ["Ga", 0.5, 0.0, 0.2221], ["Ga", 0.6667, 0.3333, 0.2221], ["Ga", 0.8333, 0.6667, 0.2221], ["Ga", 0.8333, 0.1667, 0.2221], ["N", 0.1667, 0.6667, 0.2358], ["N", 0.3333, 1.0, 0.2358], ["N", 0.1667, 0.1667, 0.2358], ["N", 0.3333, 0.5, 0.2358], ["N", 0.5, 0.8333, 0.2358], ["N", 0.5, 0.3333, 0.2358], ["N", 0.6667, 0.6667, 0.2358], ["N", 0.8333, 1.0, 0.2358], ["N", 0.6667, 0.1667, 0.2358], ["N", 0.8333, 0.5, 0.2358], ["N", 0.0, 0.8333, 0.2358], ["N", 1.0, 0.3333, 0.2358], ["H", 0.3333, 1.0, 0.2576], ["H", 0.1667, 0.1667, 0.2576], ["H", 0.3333, 0.5, 0.2576], ["H", 0.5, 0.8333, 0.2576], ["H", 0.6667, 0.6667, 0.2576], ["H", 0.6667, 0.1667, 0.2576], ["H", 0.8333, 0.5, 0.2576], ["H", 0.0, 0.8333, 0.2576], ["H", 1.0, 0.3333, 0.2576], ["O", 0.7234, 0.5819, 0.739], ["O", 0.9847, 0.8044, 0.7325], ["Si", 0.1569, 0.369, 0.907], ["Si", 0.3792, 0.013, 0.7547], ["O", 0.0259, 0.1622, 0.9699], ["O", 0.3339, 0.1327, 0.6355], ["O", 0.8512, 0.4311, 0.849], ["O", 0.9043, 0.2208, 0.8517], ["O", 0.5942, 0.1854, 0.6954], ["Si", 0.5012, 0.2369, 0.8938], ["O", 0.3141, 0.035, 0.8315], ["O", 0.0469, 0.9141, 0.8095], ["O", 0.5619, 0.2961, 0.862], ["O", 0.1168, 0.8993, 0.8682], ["O", 0.0736, 0.0182, 0.9291], ["Ta", 0.7091, 0.4795, 0.8498], ["O", 0.0021, 0.4937, 0.9641], ["O", 0.2569, 0.6211, 0.7307], ["Ta", 0.7775, 0.0224, 0.8561], ["O", 0.4946, 0.6776, 0.9087], ["Si", 0.7105, 0.2793, 0.9365], ["N", 0.4285, 0.8166, 0.6838], ["Si", 0.4608, 0.7286, 0.8132], ["O", 0.9029, 0.6954, 0.846], ["O", 0.6366, 0.2997, 0.9637], ["O", 0.905, 0.3305, 0.6637], ["Ta", 0.4472, 0.7651, 0.7201], ["O", 0.4582, 0.3237, 0.6926], ["O", 0.4882, 0.3558, 0.9119], ["O", 0.96, 0.5235, 0.7329], ["O", 0.0458, 0.438, 0.816], ["O", 0.9167, 0.2565, 0.7275], ["O", 0.6382, 0.0179, 0.8363], ["Ta", 0.8081, 0.9103, 0.6746], ["O", 0.9456, 0.0366, 0.6978], ["O", 0.1562, 0.7693, 0.8234], ["O", 0.3333, 0.0322, 0.6834], ["Ta", 0.8442, 0.0658, 0.734], ["Si", 0.1527, 0.6475, 0.9045], ["O", 0.2731, 0.3711, 0.9285], ["Si", 0.4041, 0.3559, 0.9403], ["O", 0.8789, 0.9901, 0.8243], ["Ta", 0.5678, 0.5213, 0.6813], ["O", 0.1326, 0.3365, 0.6405], ["O", 0.8273, 0.4255, 0.923], ["O", 0.5563, 0.9028, 0.9396], ["Si", 0.0784, 0.4114, 0.6617], ["N", 0.4939, 0.7407, 0.6307], ["Si", 0.1809, 0.4452, 0.8003], ["O", 0.383, 0.1292, 0.7331], ["O", 0.835, 0.7762, 0.7813], ["O", 0.7587, 0.1645, 0.9452], ["Si", 0.8957, 0.3341, 0.8304], ["O", 0.1305, 0.3995, 0.7673], ["O", 0.505, 0.1077, 0.7772], ["Si", 0.9295, 0.5579, 0.9437], ["Si", 0.0705, 0.6874, 0.653], ["Si", 0.439, 0.1725, 0.701], ["N", 0.7347, 0.0336, 0.7673], ["Si", 0.2018, 0.9206, 0.809], ["O", 0.108, 0.6526, 0.8719], ["Ta", 0.5486, 0.6481, 0.8723], ["O", 0.4165, 0.9028, 0.74], ["O", 0.2329, 0.1848, 0.8578], ["N", 0.222, 0.9433, 0.7731], ["O", 0.1961, 0.3852, 0.8737], ["O", 0.8276, 0.9819, 0.9341], ["Si", 0.7077, 0.0189, 0.9272], ["Si", 0.428, 0.7479, 0.9305], ["Si", 0.3237, 0.9966, 0.6499], ["N", 0.7232, 0.8104, 0.8596], ["O", 0.61, 0.7273, 0.806], ["Ta", 0.2446, 0.0262, 0.9335], ["O", 0.6553, 0.3051, 0.6363], ["O", 0.7497, 0.7204, 0.6838], ["O", 0.7063, 0.0268, 0.8931], ["O", 0.6878, 0.9692, 0.6554], ["O", 0.4744, 0.5969, 0.6986], ["Ta", 0.8769, 0.6183, 0.7147], ["O", 0.4698, 0.4515, 0.7734], ["N", 0.1862, 0.8436, 0.6394], ["O", 0.467, 0.9835, 0.6379], ["O", 0.3594, 0.6635, 0.959], ["O", 0.4736, 0.8675, 0.7999], ["N", 0.3363, 0.1887, 0.9565], ["O", 0.9956, 0.0518, 0.7544], ["O", 0.689, 0.5539, 0.8164], ["Ta", 0.0865, 0.4525, 0.7317], ["O", 0.4945, 0.4791, 0.9617], ["Ta", 0.0203, 0.9069, 0.7656], ["O", 0.7727, 0.2497, 0.8072], ["Si", 0.9889, 0.1002, 0.9374], ["O", 0.1218, 0.5683, 0.6492], ["O", 0.8321, 0.8471, 0.9775], ["Ta", 0.6304, 0.0622, 0.7943], ["O", 0.6924, 0.9243, 0.7112], ["O", 0.0486, 0.6779, 0.9232], ["O", 0.1301, 0.4188, 0.6941], ["O", 0.0212, 0.6919, 0.6848], ["O", 0.6759, 0.5712, 0.8794], ["Si", 0.0678, 0.7475, 0.8527], ["Si", 0.2543, 0.0522, 0.8625], ["O", 0.4374, 0.4635, 0.8536], ["Ta", 0.8185, 0.799, 0.8241], ["O", 0.4504, 0.7119, 0.8482], ["Si", 0.5145, 0.8684, 0.6534], ["O", 0.9112, 0.9328, 0.6402], ["O", 0.0192, 0.2191, 0.9137], ["O", 0.3189, 0.598, 0.8007], ["O", 0.8478, 0.6205, 0.96], ["O", 0.2223, 0.8936, 0.9603], ["O", 0.6014, 0.1958, 0.9111], ["O", 0.3144, 0.7649, 0.911], ["N", 0.7446, 0.483, 0.6865], ["O", 0.1316, 0.4972, 0.9129], ["Si", 0.2743, 0.3433, 0.8497], ["O", 0.5323, 0.5006, 0.6426], ["Ta", 0.7317, 0.3215, 0.6713], ["Ta", 0.6156, 0.6158, 0.769], ["O", 0.5506, 0.7149, 0.749], ["O", 0.2154, 0.3396, 0.818], ["O", 0.9386, 0.6142, 0.6297], ["N", 0.3424, 0.0834, 0.8945]]}, "structure_after_r2scan": {"lattice_angstrom": [[9.567, 5.524, 0.0], [-9.567, 5.524, 0.0], [0.0, 0.0, 46.773]], "sites_fractional": [["Ga", 0.0038, 0.506, 0.5997], ["Ga", 0.1678, 0.8339, 0.5986], ["Ga", 0.9859, 0.9879, 0.6033], ["Ga", 0.1641, 0.3337, 0.6011], ["Ga", 0.3501, 0.6742, 0.6009], ["Ga", 0.3291, 0.1633, 0.5988], ["Ga", 0.503, 0.5029, 0.6039], ["Ga", 0.6425, 0.821, 0.6018], ["Ga", 0.4934, 0.9972, 0.5971], ["Ga", 0.6627, 0.3332, 0.5986], ["Ga", 0.8387, 0.6678, 0.6004], ["Ga", 0.8291, 0.1633, 0.594], ["N", 0.173, 0.6658, 0.5866], ["N", 0.3308, 0.9993, 0.5839], ["N", 0.1559, 0.1612, 0.5887], ["N", 0.3346, 0.4969, 0.5876], ["N", 0.4986, 0.8414, 0.5817], ["N", 0.4964, 0.3344, 0.5868], ["N", 0.6693, 0.6666, 0.588], ["N", 0.822, 0.9921, 0.5876], ["N", 0.6629, 0.1655, 0.5858], ["N", 0.8331, 0.4967, 0.5858], ["N", 0.0005, 0.8347, 0.5858], ["N", 0.9964, 0.3339, 0.5865], ["Ga", 0.1691, 0.6673, 0.5448], ["Ga", 0.3329, 0.9994, 0.5433], ["Ga", 0.1643, 0.1652, 0.5457], ["Ga", 0.3345, 0.5001, 0.5455], ["Ga", 0.4999, 0.834, 0.5424], ["Ga", 0.4989, 0.3344, 0.5449], ["Ga", 0.6668, 0.6663, 0.5456], ["Ga", 0.8315, 0.9964, 0.5448], ["Ga", 0.6648, 0.166, 0.5435], ["Ga", 0.8336, 0.4999, 0.5443], ["Ga", 0.0002, 0.8339, 0.5445], ["Ga", 0.0012, 0.3352, 0.544], ["N", 0.0, 0.5, 0.5307], ["N", 0.1667, 0.8333, 0.5307], ["N", 0.0, 0.0, 0.5307], ["N", 0.1667, 0.3333, 0.5307], ["N", 0.3333, 0.6667, 0.5307], ["N", 0.3333, 0.1667, 0.5307], ["N", 0.5, 0.5, 0.5307], ["N", 0.6667, 0.8333, 0.5307], ["N", 0.5, 0.0, 0.5307], ["N", 0.6667, 0.3333, 0.5307], ["N", 0.8333, 0.6667, 0.5307], ["N", 0.8333, 0.1667, 0.5307], ["Ga", 0.0, 0.5, 0.4888], ["Ga", 0.1667, 0.8333, 0.4888], ["Ga", 0.0, 0.0, 0.4888], ["Ga", 0.1667, 0.3333, 0.4888], ["Ga", 0.3333, 0.6667, 0.4888], ["Ga", 0.3333, 0.1667, 0.4888], ["Ga", 0.5, 0.5, 0.4888], ["Ga", 0.6667, 0.8333, 0.4888], ["Ga", 0.5, 0.0, 0.4888], ["Ga", 0.6667, 0.3333, 0.4888], ["Ga", 0.8333, 0.6667, 0.4888], ["Ga", 0.8333, 0.1667, 0.4888], ["N", 0.1667, 0.6667, 0.4751], ["N", 0.3333, 1.0, 0.4751], ["N", 0.1667, 0.1667, 0.4751], ["N", 0.3333, 0.5, 0.4751], ["N", 0.5, 0.8333, 0.4751], ["N", 0.5, 0.3333, 0.4751], ["N", 0.6667, 0.6667, 0.4751], ["N", 0.8333, 1.0, 0.4751], ["N", 0.6667, 0.1667, 0.4751], ["N", 0.8333, 0.5, 0.4751], ["N", 0.0, 0.8333, 0.4751], ["N", 1.0, 0.3333, 0.4751], ["Ga", 0.1667, 0.6667, 0.4333], ["Ga", 0.3333, 1.0, 0.4333], ["Ga", 0.1667, 0.1667, 0.4333], ["Ga", 0.3333, 0.5, 0.4333], ["Ga", 0.5, 0.8333, 0.4333], ["Ga", 0.5, 0.3333, 0.4333], ["Ga", 0.6667, 0.6667, 0.4333], ["Ga", 0.8333, 1.0, 0.4333], ["Ga", 0.6667, 0.1667, 0.4333], ["Ga", 0.8333, 0.5, 0.4333], ["Ga", 0.0, 0.8333, 0.4333], ["Ga", 1.0, 0.3333, 0.4333], ["N", 0.0, 0.5, 0.4196], ["N", 0.1667, 0.8333, 0.4196], ["N", 0.0, 0.0, 0.4196], ["N", 0.1667, 0.3333, 0.4196], ["N", 0.3333, 0.6667, 0.4196], ["N", 0.3333, 0.1667, 0.4196], ["N", 0.5, 0.5, 0.4196], ["N", 0.6667, 0.8333, 0.4196], ["N", 0.5, 0.0, 0.4196], ["N", 0.6667, 0.3333, 0.4196], ["N", 0.8333, 0.6667, 0.4196], ["N", 0.8333, 0.1667, 0.4196], ["Ga", 0.0, 0.5, 0.3778], ["Ga", 0.1667, 0.8333, 0.3778], ["Ga", 0.0, 0.0, 0.3778], ["Ga", 0.1667, 0.3333, 0.3778], ["Ga", 0.3333, 0.6667, 0.3778], ["Ga", 0.3333, 0.1667, 0.3778], ["Ga", 0.5, 0.5, 0.3778], ["Ga", 0.6667, 0.8333, 0.3778], ["Ga", 0.5, 0.0, 0.3778], ["Ga", 0.6667, 0.3333, 0.3778], ["Ga", 0.8333, 0.6667, 0.3778], ["Ga", 0.8333, 0.1667, 0.3778], ["N", 0.1667, 0.6667, 0.3641], ["N", 0.3333, 1.0, 0.3641], ["N", 0.1667, 0.1667, 0.3641], ["N", 0.3333, 0.5, 0.3641], ["N", 0.5, 0.8333, 0.3641], ["N", 0.5, 0.3333, 0.3641], ["N", 0.6667, 0.6667, 0.3641], ["N", 0.8333, 1.0, 0.3641], ["N", 0.6667, 0.1667, 0.3641], ["N", 0.8333, 0.5, 0.3641], ["N", 0.0, 0.8333, 0.3641], ["N", 1.0, 0.3333, 0.3641], ["H", 0.3333, 1.0, 0.3423], ["H", 0.1667, 0.1667, 0.3423], ["H", 0.3333, 0.5, 0.3423], ["H", 0.5, 0.8333, 0.3423], ["H", 0.6667, 0.6667, 0.3423], ["H", 0.6667, 0.1667, 0.3423], ["H", 0.8333, 0.5, 0.3423], ["H", 0.0, 0.8333, 0.3423], ["H", 1.0, 0.3333, 0.3423], ["Ga", 0.0003, 0.5072, 0.002], ["Ga", 0.1747, 0.8406, 0.9993], ["Ga", 0.9844, 0.9949, 0.9986], ["Ga", 0.154, 0.3159, 0.0008], ["Ga", 0.3361, 0.6638, 0.997], ["Ga", 0.3382, 0.1718, 0.9983], ["Ga", 0.4973, 0.4964, 0.0002], ["Ga", 0.6867, 0.8351, 0.0004], ["Ga", 0.5063, 0.001, 0.0056], ["Ga", 0.6702, 0.3435, 0.0014], ["Ga", 0.836, 0.6864, 0.995], ["Ga", 0.8386, 0.1729, 0.0037], ["N", 0.1766, 0.6742, 0.0125], ["N", 0.3421, 0.0069, 0.0133], ["N", 0.1675, 0.159, 0.0137], ["N", 0.3241, 0.4919, 0.0118], ["N", 0.5083, 0.8324, 0.0114], ["N", 0.4988, 0.3322, 0.0145], ["N", 0.6602, 0.6587, 0.0143], ["N", 0.8328, 0.0107, 0.0167], ["N", 0.6706, 0.171, 0.0138], ["N", 0.8344, 0.5064, 0.0146], ["N", 0.0106, 0.8382, 0.0132], ["N", 0.0024, 0.3381, 0.0143], ["Ga", 0.1686, 0.6686, 0.0547], ["Ga", 0.3324, 0.0012, 0.0557], ["Ga", 0.1666, 0.1647, 0.0551], ["Ga", 0.3322, 0.4987, 0.0545], ["Ga", 0.5014, 0.8311, 0.0551], ["Ga", 0.4993, 0.3331, 0.0555], ["Ga", 0.667, 0.6645, 0.0552], ["Ga", 0.8337, 0.0007, 0.057], ["Ga", 0.6683, 0.1688, 0.0564], ["Ga", 0.8332, 0.5021, 0.0552], ["Ga", 0.0002, 0.8327, 0.0544], ["Ga", 0.0011, 0.3346, 0.0562], ["N", 0.0, 0.5, 0.0692], ["N", 0.1667, 0.8333, 0.0692], ["N", 0.0, 0.0, 0.0692], ["N", 0.1667, 0.3333, 0.0692], ["N", 0.3333, 0.6667, 0.0692], ["N", 0.3333, 0.1667, 0.0692], ["N", 0.5, 0.5, 0.0692], ["N", 0.6667, 0.8333, 0.0692], ["N", 0.5, 0.0, 0.0692], ["N", 0.6667, 0.3333, 0.0692], ["N", 0.8333, 0.6667, 0.0692], ["N", 0.8333, 0.1667, 0.0692], ["Ga", 0.0, 0.5, 0.1111], ["Ga", 0.1667, 0.8333, 0.1111], ["Ga", 0.0, 0.0, 0.1111], ["Ga", 0.1667, 0.3333, 0.1111], ["Ga", 0.3333, 0.6667, 0.1111], ["Ga", 0.3333, 0.1667, 0.1111], ["Ga", 0.5, 0.5, 0.1111], ["Ga", 0.6667, 0.8333, 0.1111], ["Ga", 0.5, 0.0, 0.1111], ["Ga", 0.6667, 0.3333, 0.1111], ["Ga", 0.8333, 0.6667, 0.1111], ["Ga", 0.8333, 0.1667, 0.1111], ["N", 0.1667, 0.6667, 0.1247], ["N", 0.3333, 1.0, 0.1247], ["N", 0.1667, 0.1667, 0.1247], ["N", 0.3333, 0.5, 0.1247], ["N", 0.5, 0.8333, 0.1247], ["N", 0.5, 0.3333, 0.1247], ["N", 0.6667, 0.6667, 0.1247], ["N", 0.8333, 1.0, 0.1247], ["N", 0.6667, 0.1667, 0.1247], ["N", 0.8333, 0.5, 0.1247], ["N", 0.0, 0.8333, 0.1247], ["N", 1.0, 0.3333, 0.1247], ["Ga", 0.1667, 0.6667, 0.1666], ["Ga", 0.3333, 1.0, 0.1666], ["Ga", 0.1667, 0.1667, 0.1666], ["Ga", 0.3333, 0.5, 0.1666], ["Ga", 0.5, 0.8333, 0.1666], ["Ga", 0.5, 0.3333, 0.1666], ["Ga", 0.6667, 0.6667, 0.1666], ["Ga", 0.8333, 1.0, 0.1666], ["Ga", 0.6667, 0.1667, 0.1666], ["Ga", 0.8333, 0.5, 0.1666], ["Ga", 0.0, 0.8333, 0.1666], ["Ga", 1.0, 0.3333, 0.1666], ["N", 0.0, 0.5, 0.1803], ["N", 0.1667, 0.8333, 0.1803], ["N", 0.0, 0.0, 0.1803], ["N", 0.1667, 0.3333, 0.1803], ["N", 0.3333, 0.6667, 0.1803], ["N", 0.3333, 0.1667, 0.1803], ["N", 0.5, 0.5, 0.1803], ["N", 0.6667, 0.8333, 0.1803], ["N", 0.5, 0.0, 0.1803], ["N", 0.6667, 0.3333, 0.1803], ["N", 0.8333, 0.6667, 0.1803], ["N", 0.8333, 0.1667, 0.1803], ["Ga", 0.0, 0.5, 0.2221], ["Ga", 0.1667, 0.8333, 0.2221], ["Ga", 0.0, 0.0, 0.2221], ["Ga", 0.1667, 0.3333, 0.2221], ["Ga", 0.3333, 0.6667, 0.2221], ["Ga", 0.3333, 0.1667, 0.2221], ["Ga", 0.5, 0.5, 0.2221], ["Ga", 0.6667, 0.8333, 0.2221], ["Ga", 0.5, 0.0, 0.2221], ["Ga", 0.6667, 0.3333, 0.2221], ["Ga", 0.8333, 0.6667, 0.2221], ["Ga", 0.8333, 0.1667, 0.2221], ["N", 0.1667, 0.6667, 0.2358], ["N", 0.3333, 1.0, 0.2358], ["N", 0.1667, 0.1667, 0.2358], ["N", 0.3333, 0.5, 0.2358], ["N", 0.5, 0.8333, 0.2358], ["N", 0.5, 0.3333, 0.2358], ["N", 0.6667, 0.6667, 0.2358], ["N", 0.8333, 1.0, 0.2358], ["N", 0.6667, 0.1667, 0.2358], ["N", 0.8333, 0.5, 0.2358], ["N", 0.0, 0.8333, 0.2358], ["N", 1.0, 0.3333, 0.2358], ["H", 0.3333, 1.0, 0.2576], ["H", 0.1667, 0.1667, 0.2576], ["H", 0.3333, 0.5, 0.2576], ["H", 0.5, 0.8333, 0.2576], ["H", 0.6667, 0.6667, 0.2576], ["H", 0.6667, 0.1667, 0.2576], ["H", 0.8333, 0.5, 0.2576], ["H", 0.0, 0.8333, 0.2576], ["H", 1.0, 0.3333, 0.2576], ["O", 0.7281, 0.566, 0.741], ["O", 0.9859, 0.7996, 0.7323], ["Si", 0.1553, 0.3697, 0.9064], ["Si", 0.3821, 0.0059, 0.7554], ["O", 0.0207, 0.1628, 0.9697], ["O", 0.3323, 0.1205, 0.6357], ["O", 0.8503, 0.4318, 0.8469], ["O", 0.9117, 0.2294, 0.8513], ["O", 0.5898, 0.1647, 0.6955], ["Si", 0.4978, 0.2365, 0.8938], ["O", 0.3148, 0.0357, 0.8321], ["O", 0.0521, 0.9275, 0.8094], ["O", 0.5604, 0.2932, 0.8622], ["O", 0.1093, 0.9003, 0.8675], ["O", 0.07, 0.0185, 0.9294], ["Ta", 0.7033, 0.4723, 0.8468], ["O", 0.9972, 0.4907, 0.9639], ["O", 0.2749, 0.6138, 0.7316], ["Ta", 0.7786, 0.034, 0.8563], ["O", 0.4983, 0.6824, 0.9083], ["Si", 0.7081, 0.2822, 0.9367], ["N", 0.437, 0.809, 0.6856], ["Si", 0.4693, 0.7243, 0.8128], ["O", 0.8966, 0.6963, 0.8428], ["O", 0.6357, 0.304, 0.9639], ["O", 0.8912, 0.2929, 0.6628], ["Ta", 0.4623, 0.7629, 0.7219], ["O", 0.4643, 0.3126, 0.6917], ["O", 0.4855, 0.3576, 0.9114], ["O", 0.9725, 0.5258, 0.7352], ["O", 0.0557, 0.4469, 0.8157], ["O", 0.9371, 0.2573, 0.7249], ["O", 0.6398, 0.0305, 0.8366], ["Ta", 0.8115, 0.8981, 0.6748], ["O", 0.9523, 0.0305, 0.696], ["O", 0.1518, 0.7711, 0.8233], ["O", 0.3275, 0.0199, 0.6838], ["Ta", 0.8555, 0.0655, 0.7327], ["Si", 0.1485, 0.6469, 0.9039], ["O", 0.2714, 0.3742, 0.9284], ["Si", 0.4016, 0.3569, 0.9399], ["O", 0.8769, 0.0036, 0.8225], ["Ta", 0.5776, 0.5125, 0.6814], ["O", 0.137, 0.3481, 0.6392], ["O", 0.8245, 0.4272, 0.9226], ["O", 0.5523, 0.9073, 0.9387], ["Si", 0.0594, 0.4042, 0.6592], ["N", 0.4894, 0.7303, 0.6304], ["Si", 0.1862, 0.4459, 0.7994], ["O", 0.386, 0.121, 0.7333], ["O", 0.8414, 0.7749, 0.7816], ["O", 0.7568, 0.1676, 0.9458], ["Si", 0.904, 0.3399, 0.829], ["O", 0.1321, 0.396, 0.767], ["O", 0.508, 0.1033, 0.7779], ["Si", 0.9277, 0.558, 0.9436], ["Si", 0.0406, 0.6866, 0.6523], ["Si", 0.4385, 0.1594, 0.701], ["N", 0.7451, 0.0417, 0.765], ["Si", 0.2021, 0.9241, 0.8093], ["O", 0.0973, 0.653, 0.8719], ["Ta", 0.5547, 0.6534, 0.8719], ["O", 0.4226, 0.8966, 0.7413], ["O", 0.2341, 0.1874, 0.858], ["N", 0.2246, 0.9382, 0.7735], ["O", 0.1982, 0.3877, 0.8735], ["O", 0.8231, 0.9839, 0.9338], ["Si", 0.705, 0.0237, 0.927], ["Si", 0.4273, 0.7501, 0.9296], ["Si", 0.3188, 0.983, 0.6504], ["N", 0.7286, 0.8227, 0.859], ["O", 0.6154, 0.713, 0.8075], ["Ta", 0.2408, 0.0258, 0.9336], ["O", 0.6539, 0.2974, 0.6371], ["O", 0.7631, 0.7097, 0.6856], ["O", 0.7073, 0.0387, 0.893], ["O", 0.6879, 0.9534, 0.6551], ["O", 0.4894, 0.5918, 0.6988], ["Ta", 0.8803, 0.6104, 0.716], ["O", 0.4583, 0.4351, 0.7701], ["N", 0.1798, 0.8313, 0.6392], ["O", 0.4626, 0.9699, 0.6388], ["O", 0.3603, 0.667, 0.9584], ["O", 0.4977, 0.867, 0.7986], ["N", 0.3334, 0.1897, 0.9562], ["O", 0.0021, 0.0496, 0.7532], ["O", 0.6729, 0.5144, 0.8112], ["Ta", 0.0956, 0.455, 0.7309], ["O", 0.4923, 0.4792, 0.9616], ["Ta", 0.023, 0.9035, 0.7653], ["O", 0.7863, 0.2525, 0.805], ["Si", 0.985, 0.1008, 0.9372], ["O", 0.0537, 0.5371, 0.6413], ["O", 0.8313, 0.8485, 0.9771], ["Ta", 0.6411, 0.0651, 0.7934], ["O", 0.7005, 0.9149, 0.7113], ["O", 0.0489, 0.6794, 0.9238], ["O", 0.1256, 0.4529, 0.6901], ["O", 0.0268, 0.681, 0.6861], ["O", 0.6783, 0.5758, 0.876], ["Si", 0.0595, 0.7478, 0.852], ["Si", 0.2511, 0.0522, 0.8627], ["O", 0.4403, 0.4664, 0.853], ["Ta", 0.8252, 0.8176, 0.8232], ["O", 0.4536, 0.7128, 0.8477], ["Si", 0.5142, 0.8553, 0.6543], ["O", 0.9125, 0.9274, 0.6398], ["O", 0.0181, 0.2189, 0.9131], ["O", 0.3274, 0.5978, 0.7995], ["O", 0.8471, 0.6213, 0.9601], ["O", 0.2216, 0.8952, 0.9605], ["O", 0.5962, 0.196, 0.912], ["O", 0.3117, 0.7628, 0.9098], ["N", 0.7519, 0.4678, 0.6881], ["O", 0.1259, 0.4957, 0.912], ["Si", 0.2771, 0.3462, 0.8495], ["O", 0.5437, 0.4997, 0.6426], ["Ta", 0.7276, 0.3025, 0.672], ["Ta", 0.6144, 0.592, 0.7706], ["O", 0.5664, 0.7079, 0.7506], ["O", 0.2187, 0.3405, 0.8177], ["O", 0.8992, 0.6464, 0.6354], ["N", 0.3383, 0.0829, 0.8946]]}, "definitions": "The barrier for holes is the channel's valence edge less the insulator's, and that for electrons is the insulator's conduction edge less the channel's. By our own rule, the glass's valence edge passes over one filled level for every 20 anions, which in oxides usually puts it 0.2 to 0.7 eV under the highest, and with nitrogen can put it further. Its conduction edge passes over up to as many empty levels that are spread over fewer than ten atoms.", "run_times": ["r²SCAN and HSE06 on the channel's crystal (4 atoms): 11 s on 16 vCPUs (Intel Xeon).", "melt, quench and vibrations of the glass with PET-MAD, 6 runs (108 atoms): 1,920 to 2,164 s each on 4 vCPUs (AMD EPYC).", "r²SCAN relaxation of the glass in the DFT code, 6 runs (108 atoms): 183 to 544 s each on 16 vCPUs (AMD EPYC, Intel Xeon).", "levels of the glass in the DFT code, once with HSE06 and twice with dielectric-dependent PBE0, 6 runs (108 atoms): 189 to 518 s each on 16 vCPUs (AMD EPYC, Intel Xeon).", "melt and quench of the insulator on the channel with PET-MAD, 10 runs (291 atoms): 767 to 2,018 s each on 16 vCPUs (AMD EPYC, Intel Xeon).", "r²SCAN relaxation of the stack in the DFT code, 10 runs (381 atoms): 426 to 1,284 s each on 16 vCPUs (AMD EPYC, Intel Xeon)."]}